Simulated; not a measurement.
{"formula": "Mg3Au12Ga", "space_group": "P4/mmm", "property": "relaxed structure and formation energy", "method": {"name": "r²SCAN", "program": "dft", "known_error": "On alloys and other crystals with few anions or none in our tests, it missed measured formation enthalpies by 0.05 eV per atom and volumes by 1.5% on average. Its competing phases and elements may have used any of our builds. Put on one zero, their energies agreed within 0.13 meV per atom in nine of ten, but about one magnetic run in fifty ended in another state."}, "notes": ["A learned potential took the relaxation's first steps, and DFT finished it. No distortion of lower symmetry was looked for, except any that an order of spins or orbitals brings, so the crystal may be unstable against one.", "The values with spin–orbit coupling rest on a further run, with no atom moved. All the others leave it out.", "The hull is built from a list of measured and predicted phases of these elements, in the same method. Most of those were relaxed by a learned potential and then loosely by DFT, which in a few left the potential's cell as it was.", "In our tests the cohesive energies of 22 transition metals missed by 0.4 eV per atom on average, and a compound carries its elements' errors in proportion.", "The states at the Fermi level are averaged over about 0.1 eV.", "A label such as Mg1 counts that element's sites, in the structure's order.", "The formation energy is relative to hcp Mg, fcc Au and α-Ga.", "Our list of phases has no other structure of this formula, so none was compared."], "values": {"formation_energy_eV_per_atom": -0.297, "energy_above_hull_meV_per_atom": 43, "cohesive_energy_eV_per_atom": 3.36, "band_gap_eV": 0.0, "states_at_fermi_level_per_eV_per_atom": 0.3, "unenhanced_sommerfeld_coefficient_mJ_per_K2_per_mol_of_atoms": 0.71, "density_g_per_cm3": 15.05, "volume_Å3_per_atom": 17.28, "magnetic_order": "none", "formation_energy_with_spin_orbit_eV_per_atom": -0.304, "band_gap_with_spin_orbit_eV": 0.0, "states_at_fermi_level_with_spin_orbit_per_eV_per_atom": 0.32, "dimensions_of_bonding": 3, "is_polar": false, "nearest_neighbours_Å": {"Mg–Au": 2.89, "Au–Au": 2.9, "Au–Ga": 2.9}, "neighbours": {"Mg1 and Mg2": "12 Au at 2.89 to 2.91 Å [cuboctahedron]", "Au1, Au3 and Au4": "8 Au at 2.90 to 2.91 Å and 4 Mg at 2.90 to 2.91 Å [cuboctahedron]", "Au2": "8 Au at 2.90 Å and 4 Ga at 2.91 Å [cuboctahedron]", "Au5": "2 Mg at 2.89 Å, 8 Au (4 at 2.90 and 4 at 2.91 Å) and 2 Ga at 2.90 Å [cuboctahedron]", "Ga": "12 Au (8 at 2.90 and 4 at 2.91 Å) [cuboctahedron]"}, "lowest_mixture_of_other_formulas": [{"formula": "Mg3Au10", "space_group": "P6_3/m", "share_of_atoms": 0.696, "formation_energy_eV_per_atom": -0.382, "structure_is_by_analogy": true}, {"formula": "Au3Ga2", "space_group": "Pnma", "share_of_atoms": 0.156, "formation_energy_eV_per_atom": -0.187, "structure_is_from": "Alexandria"}, {"formula": "Mg2Au9", "space_group": "C2/m", "share_of_atoms": 0.147, "formation_energy_eV_per_atom": -0.304, "structure_is_by_analogy": true}], "energy_above_that_mixture_meV_per_atom": 43}, "structure": {"cell": {"a": 4.112, "c": 16.351}, "sites": [["Mg", "1a", 0, 0, 0], ["Mg", "2g", 0, 0, 0.2504], ["Au", "1c", 0.5, 0.5, 0], ["Au", "1d", 0.5, 0.5, 0.5], ["Au", "2h", 0.5, 0.5, 0.2503], ["Au", "4i", 0, 0.5, 0.1251], ["Au", "4i", 0, 0.5, 0.375], ["Ga", "1b", 0, 0, 0.5]], "relaxed_in": "r²SCAN", "before_relaxation": {"source": "a calculated one from the Alexandria database", "space_group": "P4/mmm", "cell": {"a": 4.169, "c": 16.443}, "sites": [["Mg", "1a", 0, 0, 0], ["Mg", "2g", 0, 0, 0.2507], ["Au", "1c", 0.5, 0.5, 0], ["Au", "1d", 0.5, 0.5, 0.5], ["Au", "2h", 0.5, 0.5, 0.251], ["Au", "4i", 0, 0.5, 0.1254], ["Au", "4i", 0, 0.5, 0.3751], ["Ga", "1b", 0, 0, 0.5]]}}, "notes_on_the_results": {"notes": ["No lower state came from starting with parallel spins."]}, "run_times": {"relaxation_and_ground_state": ["The learned potential PET-MAD, first guess at the structure, which DFT may not use (16 atoms): 8 s on 4 vCPUs (AMD EPYC).", "r²SCAN single point, 4 runs (16 atoms): from 20 s (32 k-points, spin-polarised) to 63 s (144 k-points, spin-polarised, light settings) on 4 vCPUs (Intel Xeon), summing to 2.4 min.", "r²SCAN single point (16 atoms, 768 k-points): 15 s on 16 vCPUs (Intel Xeon).", "r²SCAN relaxation (16 atoms, 243 k-points, 6 steps): 19 s on 16 vCPUs (Intel Xeon).", "r²SCAN single point with band energies (16 atoms, 196 k-points, bands at 103 k-points): 24 s on 16 vCPUs (Intel Xeon).", "r²SCAN single point with density of states (16 atoms, 98 k-points, 784-point k-mesh for the density of states): 16 s on 16 vCPUs (Intel Xeon).", "r²SCAN+SOC single point with density of states (16 atoms, 98 k-points, 784-point k-mesh for the density of states): 56 s on 16 vCPUs (Intel Xeon).", "Together these used 45 vCPU-minutes."]}}